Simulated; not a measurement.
{"material": "amorphous SiO₂/largely crystalline HfO₂ with an oxide layer of 75% Gd and 25% Ba", "family": "dipole layers between amorphous silica and largely crystalline hafnia", "design": {"dopant": "Ba", "codopant": "Gd", "share": 75}, "added_cations_1e14_per_cm2": {"Ba": 1.81, "Gd": 5.44}, "method": "Learned potentials made this structure. NEP89 quenched the two films, and PET-MAD relaxed them, and then, with every mass set to 25 u, melted the middle of the stack at 5000 K, held it at 3200 K for 4.5 ps, cooled it to 1400 K in 9 ps and then to 100 K, and relaxed it. r²SCAN in VASP at 420 eV (PAW, Γ point, dipole correction) then relaxed it for up to 12 steps, towards 0.12 eV/Å. Atoms tagged 0 stayed where the potentials put them, and those tagged 2 moved as one body. A threshold shift is the vacuum step of a blank, which is the same stack with a layer of HfO₂, less this stack's. The learned potential is poor for open 4f shells, so it melted Y in place of Gd, and only the DFT relaxation tells the two apart. There Gd is trivalent, with its 4f electrons held in the core, so their levels are left out of the gap. Our DFT code has no PAW file of Eu, Gd or Yb with 4f in the core, so VASP calculated these cells. The undoped ones are our DFT code's.", "check_against_measurements": "This method missed its check: for six elements, differences between mean shifts were 0.32 V off, where 0.25 was allowed and predicting no change gives 0.44. That supports a large change's direction, and not its size. The other quantities are unchecked. No measured shift was compared for Ba. Measured with Gd alone, in other stacks: about −0.35 V from a cap of unknown dose, though +0.11 V without the gate's silicon overlayer (Caraveo-Frescas et al., Applied Physics Letters, 2012).", "limits": "There is no silicon channel, gate metal or fixed charge, and the layer was put at the interface by hand. The potentials have no explicit long-range electrostatics. PET-MAD's energies favour large dipoles more than r²SCAN's do, so it probably exaggerates differences between layers. The slab's free faces can set its gap. The melt's height is fixed by an assumed volume for each oxide, which the added thickness mostly repeats.", "note": "This is one small glass. Its step scatters from glass to glass by 0.6 to 1.2 V, depending on the layer, so only the mean of many is a prediction. A state's shares are of its weight inside VASP's PAW spheres, and another division would give other shares.", "zero_of_the_shifts": "The blank only adds HfO₂ to HfO₂, which should shift nothing, yet its vacuum step lies 0.26 ± 0.05 V from that of the stack with no layer, for an unknown cause. So the zero of these shifts is unsure by about that much, and those from the blank were mostly more negative than the measured ones.", "threshold_shift_of_all_cells_V": {"mean": -0.857, "standard_error": 0.074, "cells": 128, "mean_from_the_stack_with_no_layer": -0.592}, "r2SCAN": {"vacuum_step_hafnia_less_silica_eV": -1.987, "slab_gap_eV": 3.566, "highest_filled_state_shares": {"O": 0.92, "Si": 0.0, "Hf": 0.0, "Ba": 0.01, "Gd": 0.06}, "lowest_empty_state_shares": {"O": 0.17, "Si": 0.0, "Hf": 0.83, "Ba": 0.0, "Gd": 0.0}, "threshold_shift_V": 0.379, "largest_force_left_eV_per_angstrom": 0.247, "dopants": {"Ba": {"effective_coordination_number": 5.28, "oxygen_bond_angstrom": 2.717, "share_of_its_oxygens_on_Si": 0.1, "share_of_its_oxygens_on_Hf": 0.8}, "Gd": {"effective_coordination_number": 5.18, "oxygen_bond_angstrom": 2.285, "share_of_its_oxygens_on_Si": 0.59, "share_of_its_oxygens_on_Hf": 0.44}}, "Si_O_Si_bridges": 41, "oxygens_on_one_Si": 14, "O_O_bonds": 0}, "structure_from_the_learned_potentials": {"cell_angstrom": [10.5, 10.5, 29.0], "elements": "O O O Si O Si O Si O O O Si Si O Si O Si O O Si O O O Si Si O O O Si Si O Si O Si O Si O Si O Si O O Si O Si O O O O Si O O O O O O O O O O Si O Si O Si O O O O O Si O Hf Hf O Hf O O O O O O Hf O Hf Hf O Hf O Hf O O O O O Hf Hf Hf O O Hf O Hf O O O O Hf Hf O O O Hf O O O Hf O O Hf O O O Hf O O O O O O Hf O Hf O O O Hf O O Hf O O Hf O O O Ba Gd O O O Gd O Gd Gd O Gd Ba O O Gd O O", "tags": "1110100110100011111010010000001110010101011001001011010100111100100011102221121221221211112211121112121211212121221211222122212121112122121212211111111111111111111", "positions_angstrom": [[2.622, 5.705, 9.795], [1.935, 5.786, 13.845], [4.913, 10.023, 12.127], [3.048, 6.274, 8.338], [4.689, 0.262, 9.707], [3.704, 4.766, 5.872], [3.866, 1.414, 7.383], [3.628, 10.262, 13.108], [0.527, 8.012, 11.946], [5.513, 8.206, 5.258], [6.788, 4.605, 12.175], [8.765, 9.824, 6.19], [5.03, 0.634, 8.2], [2.208, 0.648, 5.434], [1.926, 8.661, 11.378], [0.587, 0.665, 20.257], [5.664, 7.167, 8.956], [7.19, 10.448, 10.742], [8.623, 1.727, 9.651], [8.962, 6.721, 6.382], [6.33, 8.196, 10.038], [8.94, 5.704, 7.661], [10.147, 10.12, 5.346], [7.081, 7.92, 11.53], [7.987, 1.631, 8.177], [7.657, 6.452, 5.411], [0.04, 3.918, 8.818], [5.44, 9.821, 7.308], [5.764, 9.775, 5.701], [8.961, 4.293, 8.458], [3.749, 1.218, 13.756], [4.211, 8.638, 15.555], [0.889, 1.362, 9.309], [3.611, 1.467, 5.782], [2.461, 5.691, 5.269], [5.654, 0.486, 11.022], [8.666, 0.412, 7.38], [7.714, 4.509, 13.608], [1.766, 6.825, 7.516], [0.719, 10.226, 9.033], [6.324, 6.992, 7.455], [8.133, 4.384, 9.832], [2.782, 4.327, 10.647], [6.371, 1.542, 8.25], [6.106, 6.777, 5.85], [9.503, 0.702, 11.957], [8.414, 3.063, 7.528], [5.112, 5.533, 5.446], [1.75, 9.316, 9.895], [1.471, 6.856, 5.907], [5.668, 1.987, 11.519], [9.725, 9.898, 9.65], [4.819, 0.511, 5.106], [3.772, 4.449, 11.895], [8.879, 8.308, 6.786], [8.027, 6.616, 11.101], [3.632, 4.993, 7.493], [3.628, 3.132, 5.46], [6.0, 7.406, 12.632], [1.178, 3.907, 11.114], [8.764, 0.409, 10.588], [8.11, 8.748, 12.522], [1.202, 9.896, 5.852], [1.726, 8.403, 5.373], [7.15, 5.29, 10.721], [1.096, 9.805, 7.457], [4.09, 7.516, 8.536], [7.354, 10.024, 5.374], [5.862, 5.728, 9.793], [2.715, 3.14, 9.511], [1.072, 2.945, 9.626], [10.402, 6.494, 5.64], [4.109, 9.404, 23.46], [9.365, 9.399, 23.472], [5.255, 0.651, 23.894], [4.58, 9.892, 20.083], [1.375, 3.989, 20.246], [0.329, 2.399, 22.076], [9.636, 8.111, 14.85], [5.581, 5.903, 22.075], [5.251, 4.154, 23.889], [7.217, 6.955, 17.359], [4.105, 5.901, 23.46], [8.111, 2.399, 21.889], [6.181, 2.35, 19.484], [1.446, 0.651, 22.358], [9.292, 4.551, 20.031], [9.744, 9.292, 16.424], [2.994, 10.109, 18.715], [0.544, 5.73, 19.595], [0.332, 9.401, 22.077], [8.107, 5.903, 21.889], [4.284, 1.439, 19.564], [4.847, 5.651, 18.004], [7.726, 9.273, 16.373], [1.441, 7.65, 22.354], [5.92, 5.489, 16.266], [8.206, 5.607, 18.585], [5.538, 9.593, 18.398], [2.815, 0.656, 23.833], [4.356, 0.804, 17.366], [0.008, 7.646, 23.887], [4.925, 6.114, 19.886], [5.251, 7.652, 23.891], [6.159, 4.302, 20.174], [10.008, 5.696, 17.867], [8.069, 0.652, 23.851], [7.321, 8.682, 18.353], [4.106, 2.401, 23.462], [8.093, 2.174, 19.09], [2.854, 5.898, 21.871], [2.958, 2.15, 17.176], [1.442, 4.149, 22.355], [2.86, 9.412, 21.872], [7.335, 4.403, 17.274], [5.586, 9.404, 22.081], [9.743, 2.601, 19.967], [6.422, 7.379, 20.062], [2.812, 4.152, 23.828], [9.363, 2.397, 23.472], [0.326, 5.898, 22.072], [1.073, 7.7, 20.226], [8.066, 7.652, 23.845], [6.697, 4.152, 22.371], [0.008, 4.148, 23.89], [0.173, 2.566, 18.278], [2.859, 2.399, 21.871], [4.814, 10.078, 15.89], [2.812, 7.653, 23.823], [5.904, 1.988, 17.541], [10.153, 9.244, 19.782], [2.123, 6.065, 18.422], [9.36, 5.897, 23.471], [3.878, 7.876, 19.856], [8.065, 4.15, 23.845], [8.115, 9.409, 21.89], [2.428, 8.071, 18.4], [0.012, 0.648, 23.892], [8.922, 7.633, 19.425], [6.701, 0.652, 22.375], [10.137, 0.248, 15.277], [5.585, 2.401, 22.081], [6.696, 7.652, 22.372], [0.614, 8.917, 17.987], [7.1, 3.166, 14.265], [4.602, 4.697, 14.96], [8.417, 2.137, 16.435], [5.03, 2.963, 13.261], [8.867, 10.039, 18.473], [7.288, 5.74, 14.637], [3.612, 8.864, 14.051], [10.178, 9.669, 13.222], [5.285, 7.42, 15.39], [3.969, 6.478, 13.163], [7.393, 7.92, 14.505], [3.053, 8.106, 16.537], [0.382, 5.79, 12.481], [2.159, 4.602, 16.168], [3.089, 7.609, 11.587], [6.406, 0.497, 20.376], [2.109, 1.996, 19.155], [2.138, 10.007, 12.385], [9.277, 4.681, 13.332]]}, "structure_after_r2SCAN": {"cell_angstrom": [10.5, 10.5, 29.0], "elements": "O O O Si O Si O Si O O O Si Si O Si O Si O O Si O O O Si Si O O O Si Si O Si O Si O Si O Si O Si O O Si O Si O O O O Si O O O O O O O O O O Si O Si O Si O O O O O Si O Hf Hf O Hf O O O O O O Hf O Hf Hf O Hf O Hf O O O O O Hf Hf Hf O O Hf O Hf O O O O Hf Hf O O O Hf O O O Hf O O Hf O O O Hf O O O O O O Hf O Hf O O O Hf O O Hf O O Hf O O O Ba Gd O O O Gd O Gd Gd O Gd Ba O O Gd O O", "tags": "1110100110100011111010010000001110010101011001001011010100111100100011102221121221221211112211121112121211212121221211222122212121112122121212211111111111111111111", "positions_angstrom": [[2.57, 5.676, 9.775], [1.835, 5.765, 13.588], [4.874, 10.033, 12.133], [3.048, 6.274, 8.338], [4.664, 0.215, 9.69], [3.704, 4.766, 5.872], [3.866, 1.414, 7.383], [3.524, 10.233, 13.026], [0.527, 7.977, 11.844], [5.513, 8.206, 5.258], [6.72, 4.6, 12.121], [8.765, 9.824, 6.19], [5.03, 0.634, 8.2], [2.208, 0.648, 5.434], [1.907, 8.64, 11.267], [0.279, 0.708, 19.997], [5.662, 7.173, 8.931], [7.148, 10.462, 10.755], [8.607, 1.73, 9.654], [8.962, 6.721, 6.382], [6.407, 8.203, 9.948], [8.94, 5.704, 7.661], [10.147, 10.12, 5.346], [7.122, 7.906, 11.434], [7.987, 1.631, 8.177], [7.657, 6.452, 5.411], [0.04, 3.918, 8.818], [5.44, 9.821, 7.308], [5.764, 9.775, 5.701], [8.961, 4.293, 8.458], [3.598, 1.16, 13.747], [3.997, 8.53, 15.39], [0.844, 1.334, 9.283], [3.611, 1.467, 5.782], [2.461, 5.691, 5.269], [5.609, 0.48, 11.007], [8.666, 0.412, 7.38], [7.616, 4.468, 13.545], [1.766, 6.825, 7.516], [0.666, 10.207, 9.004], [6.324, 6.992, 7.455], [8.115, 4.356, 9.82], [2.76, 4.272, 10.574], [6.371, 1.542, 8.25], [6.106, 6.777, 5.85], [9.444, 0.749, 11.962], [8.414, 3.063, 7.528], [5.112, 5.533, 5.446], [1.71, 9.272, 9.796], [1.471, 6.856, 5.907], [5.57, 1.996, 11.445], [9.685, 9.893, 9.674], [4.819, 0.511, 5.106], [3.769, 4.38, 11.798], [8.879, 8.308, 6.786], [8.047, 6.567, 11.05], [3.632, 4.993, 7.493], [3.628, 3.132, 5.46], [6.0, 7.416, 12.501], [1.178, 3.806, 11.077], [8.721, 0.418, 10.596], [8.155, 8.717, 12.418], [1.202, 9.896, 5.852], [1.726, 8.403, 5.373], [7.117, 5.268, 10.682], [1.096, 9.805, 7.457], [4.09, 7.516, 8.536], [7.354, 10.024, 5.374], [5.833, 5.736, 9.773], [2.691, 3.109, 9.42], [1.056, 2.9, 9.583], [10.402, 6.494, 5.64], [3.751, 9.433, 23.172], [9.008, 9.428, 23.184], [4.898, 0.68, 23.606], [4.286, 9.965, 19.785], [1.046, 4.006, 19.988], [-0.028, 2.428, 21.787], [9.548, 8.12, 14.799], [5.223, 5.932, 21.787], [4.894, 4.182, 23.601], [6.951, 6.967, 17.132], [3.747, 5.929, 23.171], [7.754, 2.428, 21.601], [5.926, 2.414, 19.099], [1.089, 0.68, 22.069], [8.976, 4.537, 19.844], [9.555, 9.356, 16.3], [2.744, 10.131, 18.414], [0.208, 5.756, 19.344], [-0.026, 9.429, 21.789], [7.749, 5.931, 21.6], [4.035, 1.509, 19.176], [4.483, 5.644, 17.766], [7.527, 9.334, 16.156], [1.084, 7.678, 22.065], [5.726, 5.455, 16.141], [7.761, 5.705, 18.63], [5.293, 9.588, 18.18], [2.458, 0.684, 23.544], [4.075, 0.836, 17.061], [-0.349, 7.674, 23.599], [4.552, 6.103, 19.629], [4.893, 7.68, 23.602], [5.851, 4.326, 19.925], [9.551, 5.834, 17.782], [7.712, 0.68, 23.562], [7.067, 8.728, 18.07], [3.748, 2.429, 23.174], [7.826, 2.107, 18.867], [2.497, 5.926, 21.582], [2.67, 2.162, 16.848], [1.085, 4.178, 22.066], [2.503, 9.44, 21.584], [6.96, 4.39, 17.36], [5.229, 9.432, 21.792], [9.452, 2.616, 19.721], [6.158, 7.233, 19.724], [2.454, 4.181, 23.54], [9.006, 2.425, 23.184], [-0.031, 5.927, 21.784], [0.77, 7.721, 19.985], [7.708, 7.68, 23.557], [6.339, 4.18, 22.083], [-0.349, 4.176, 23.601], [-0.147, 2.651, 18.013], [2.501, 2.427, 21.583], [4.591, 9.96, 15.746], [2.455, 7.682, 23.534], [5.667, 1.96, 17.188], [9.856, 9.279, 19.569], [1.802, 6.092, 18.21], [9.003, 5.926, 23.183], [3.627, 7.92, 19.618], [7.708, 4.179, 23.557], [7.758, 9.437, 21.601], [2.155, 8.075, 18.197], [-0.345, 0.677, 23.604], [8.572, 7.75, 19.272], [6.343, 0.681, 22.086], [10.069, 0.291, 15.195], [5.228, 2.43, 21.793], [6.338, 7.681, 22.084], [0.377, 8.952, 17.82], [6.989, 3.125, 14.192], [4.451, 4.646, 14.84], [8.301, 2.193, 16.254], [4.904, 2.909, 13.238], [8.629, 10.086, 18.243], [7.163, 5.668, 14.59], [3.4, 8.8, 13.898], [10.183, 9.673, 13.155], [5.067, 7.323, 15.184], [3.942, 6.444, 12.988], [7.307, 7.869, 14.401], [2.82, 8.009, 16.356], [0.229, 5.742, 12.248], [2.0, 4.676, 15.902], [3.132, 7.663, 11.427], [6.055, 0.579, 20.108], [1.82, 2.04, 18.854], [2.078, 10.029, 12.226], [9.187, 4.626, 13.293]]}, "run_times": ["melt and quench of 2 cells with the learned potential PET-MAD, 64 runs (163 atoms): 2,073 to 5,103 s each on 4 vCPUs (AMD EPYC, Intel Xeon).", "r²SCAN relaxation in VASP, 128 runs (163 atoms): 1,079 to 4,768 s each on 16 vCPUs (AMD EPYC, Intel Xeon).", "HSE06 single point in VASP, 4 runs (163 atoms): 1,829 to 2,457 s each on 16 vCPUs (AMD EPYC, Intel Xeon)."]}